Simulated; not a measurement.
{"material": "NbAl₃ on Ge(110)", "family": "metallic compounds on silicon and germanium", "design": {"semiconductor": "Ge", "face": "(110)", "contact": "NbAl3"}, "name": "NbAl₃ on Ge(110)", "semiconductor": "Ge", "semiconductor_face": "(110)", "contact": "NbAl3", "contact_structure": "D0₂₂", "contact_space_group": "I4/mmm", "spin": "none, so any magnetic order is left out", "terminating_element": null, "segregated_element": null, "method": "Periodic cells of alternating semiconductor and contact, each with two interfaces and its own orientation of the contact, which takes the strain. The learned potential PET-MAD chose each cell's endings and arrangement. Our DFT code then relaxed all but the semiconductor's middle in r²SCAN (PAW, 480 eV). A barrier joins r²SCAN's Fermi level to the bulk's HSE06 band edges through the electrostatic potential in that middle, with spin–orbit coupling in the valence edge. It and the interface energy are means of the cell's two interfaces. The interface energy is against the bulk semiconductor and the strained contact, whose strain energy is the learned potential's, at the chemical potentials given, which are in the middle of any range that is left free, and against the pure element for any added atoms. That with no reservoir has each cell at the potentials that favour it least, of those that the two crystals allow. A relaxation has settled once its forces are under 0.12 eV/Å and the next step promises under 0.03 eV, or once they are under 0.35 eV/Å and two steps have gained under 0.03 eV.", "check_against_measurements": {"summary": "This method failed its comparison with measurements on such contacts. Against published barriers of 12 compound contacts on Si and Ge, half of them sputtered nitrides and most with one reading, it was 0.30 eV off (root mean square). The difference between two contacts was 0.36 eV off, which is worse than the 0.26 eV of predicting none, and had the right sign in only 7 of 18 pairs that differ by 0.2 eV or more. Three of the nitrides, including the worst miss, had an amorphous layer at the interface, which the calculation lacks, but it fails without them too. SiGe and interface energies are unchecked. So these values are this method's, and aren't known to be a real contact's.", "properties": {}}, "known_limit": "In the comparison with measurements, six of the seven contacts on Ge whose electron barriers were calculated under 0.35 eV measure 0.49 to 0.60 eV. So a low calculated electron barrier on Ge, or a high one for holes, is probably not a real contact's.", "notes": ["every interface is clean and at 0 K; the search lets the outer 3 to 4 Å of each crystal mix, which for a reactive metal can take up most or all of the contact, as that may be only 11 Å thick", "the search is short and can miss the lowest arrangement, and the barriers have no image lowering or band bending", "the k-mesh is shifted to leave out the zone's centre, so states at a band's very edge aren't sampled; a negative barrier means that the Fermi level lies in the band, and its size is rough", "VASP supplied the band edges' small steps from the k-mesh to the true extrema, and the spin–orbit shift"], "caution": "Some of these results are doubtful; see the notes after them.", "electron_barrier_eV": 0.48, "hole_barrier_eV": 0.18, "hse06_band_gap_eV": 0.65, "interface_energy_J_per_m2": 1.34, "interface_energy_with_no_reservoir_J_per_m2": 1.65, "values_are": "means over the cells", "cells_without_a_result": 0, "barrier_standard_error_eV": 0.16, "barrier_standard_error_is": "from these cells' scatter", "chemical_potentials_against_the_elements_eV": {"Ge": 0.0, "Nb": -0.96, "Al": -0.32}, "cells": [{"contact_face": "(001)", "contact_strains_percent": [4.7, -1.3], "area_angstrom2": 91.1, "formula": "Al66Ge104Nb18", "electron_barrier_eV": 0.32, "hole_barrier_eV": 0.33, "interface_energy_J_per_m2": 1.42, "k_mesh": [4, 2, 1], "largest_force_eV_per_angstrom": 0.067, "relaxation_settled": true, "thickest_mixed_layer_angstrom": 0.0, "contact_atoms": 84, "contact_atoms_over_3.6_angstrom_from_the_semiconductors": 60, "structure_from_the_learned_potential": {"lattice_angstrom": [[8.027, 0.0, 0.0], [0.0, 11.351, 0.0], [-0.013, -0.007, 41.314]], "species": ["Al", "Al", "Al", "Al", "Al", "Al", "Nb", "Nb", "Nb", "Nb", "Nb", "Nb", "Al", "Al", "Al", "Al", "Al", "Al", "Al", "Al", "Al", "Al", "Al", "Al", "Ge", "Ge", "Ge", "Ge", "Ge", "Ge", "Ge", "Ge", "Ge", "Ge", "Ge", "Ge", "Ge", "Ge", "Ge", "Ge", "Ge", "Ge", "Ge", "Ge", "Ge", "Ge", "Ge", "Ge", "Ge", "Ge", "Ge", "Ge", "Ge", "Ge", "Ge", "Ge", "Ge", "Ge", "Ge", "Ge", "Ge", "Ge", "Ge", "Ge", "Ge", "Ge", "Ge", "Ge", "Ge", "Ge", "Ge", "Ge", "Ge", "Ge", "Ge", "Ge", "Ge", "Ge", "Ge", "Ge", "Ge", "Ge", "Ge", "Ge", "Ge", "Ge", "Ge", "Ge", "Ge", "Ge", "Ge", "Ge", "Ge", "Ge", "Ge", "Ge", "Ge", "Ge", "Ge", "Ge", "Ge", "Ge", "Ge", "Ge", "Ge", "Ge", "Ge", "Ge", "Ge", "Ge", "Ge", "Ge", "Ge", "Ge", "Ge", "Ge", "Ge", "Ge", "Ge", "Ge", "Ge", "Ge", "Ge", "Ge", "Ge", "Ge", "Ge", "Ge", "Al", "Al", "Al", "Al", "Al", "Al", "Al", "Al", "Al", "Al", "Al", "Al", "Nb", "Nb", "Nb", "Nb", "Nb", "Nb", "Al", "Al", "Al", "Al", "Al", "Al", "Al", "Al", "Al", "Al", "Al", "Al", "Al", "Al", "Al", "Al", "Al", "Al", "Nb", "Nb", "Nb", "Nb", "Nb", "Nb", "Al", "Al", "Al", "Al", "Al", "Al", "Al", "Al", "Al", "Al", "Al", "Al", "Al", "Al", "Al", "Al", "Al", "Al"], "cartesian_positions_angstrom": [[7.064, 7.336, -16.436], [3.05, 7.336, -16.436], [6.997, 11.128, -16.439], [2.983, 11.128, -16.439], [3.017, 3.557, -16.41], [7.03, 3.557, -16.41], [1.011, 9.232, -16.376], [5.024, 9.232, -16.376], [0.948, 1.649, -16.359], [4.962, 1.649, -16.359], [1.072, 5.464, -16.358], [5.086, 5.464, -16.358], [3.017, 9.234, -14.448], [7.03, 9.234, -14.448], [1.007, 3.556, -14.437], [5.021, 3.556, -14.437], [5.072, 7.352, -14.319], [1.058, 7.353, -14.319], [4.974, 11.106, -14.317], [0.96, 11.106, -14.317], [2.915, 1.632, -14.316], [6.928, 1.632, -14.316], [7.128, 5.475, -14.315], [3.115, 5.475, -14.315], [5.967, 8.423, -12.103], [1.953, 8.423, -12.102], [4.076, 10.02, -12.103], [0.062, 10.02, -12.103], [2.088, 2.764, -12.102], [6.101, 2.764, -12.102], [7.958, 4.335, -12.098], [3.945, 4.335, -12.099], [2.1, 7.086, -10.043], [6.113, 7.086, -10.043], [0.093, 5.681, -10.046], [1.918, 1.416, -10.049], [4.107, 5.681, -10.046], [5.931, 1.416, -10.049], [7.938, 11.36, -10.044], [3.925, 11.36, -10.045], [2.013, 8.513, -8.035], [6.026, 8.513, -8.035], [2.002, 2.836, -8.035], [6.016, 2.836, -8.035], [8.032, 4.259, -8.034], [8.023, 9.935, -8.035], [4.01, 9.935, -8.035], [4.019, 4.259, -8.034], [6.02, 7.095, -6.02], [6.02, 1.419, -6.02], [2.007, 7.095, -6.02], [2.007, 1.419, -6.02], [0.0, 0.0, -6.02], [0.0, 5.676, -6.02], [4.013, 0.0, -6.02], [4.013, 5.676, -6.02], [0.0, 9.932, -4.013], [0.0, 4.257, -4.013], [4.013, 9.932, -4.013], [4.013, 4.257, -4.013], [2.007, 2.838, -4.013], [2.007, 8.514, -4.013], [6.02, 2.838, -4.013], [6.02, 8.514, -4.013], [2.007, 1.419, -2.007], [2.007, 7.095, -2.007], [6.02, 1.419, -2.007], [6.02, 7.095, -2.007], [4.013, 5.676, -2.007], [4.013, 0.0, -2.007], [0.0, 5.676, -2.007], [0.0, 0.0, -2.007], [4.013, 4.257, 0.0], [4.013, 9.932, 0.0], [0.0, 4.257, 0.0], [0.0, 9.932, 0.0], [6.02, 8.514, 0.0], [6.02, 2.838, 0.0], [2.007, 8.514, 0.0], [2.007, 2.838, 0.0], [6.02, 7.095, 2.007], [6.02, 1.419, 2.007], [2.007, 7.095, 2.007], [2.007, 1.419, 2.007], [0.0, 0.0, 2.007], [0.0, 5.676, 2.007], [4.013, 0.0, 2.007], [4.013, 5.676, 2.007], [0.0, 9.932, 4.013], [0.0, 4.257, 4.013], [4.013, 9.932, 4.013], [4.013, 4.257, 4.013], [2.007, 2.838, 4.013], [2.007, 8.514, 4.013], [6.02, 2.838, 4.013], [6.02, 8.514, 4.013], [2.007, 1.419, 6.02], [2.007, 7.095, 6.02], [6.02, 1.419, 6.02], [6.02, 7.095, 6.02], [4.013, 5.676, 6.02], [4.013, 0.0, 6.02], [0.0, 5.676, 6.02], [0.0, 0.0, 6.02], [4.006, 9.932, 8.033], [8.019, 9.932, 8.033], [8.03, 4.258, 8.033], [4.016, 4.258, 8.033], [2.0, 2.836, 8.033], [6.013, 2.836, 8.034], [6.022, 8.511, 8.034], [2.008, 8.511, 8.034], [7.933, 11.356, 10.042], [3.919, 11.355, 10.042], [1.912, 1.409, 10.042], [4.102, 5.678, 10.047], [2.096, 7.084, 10.043], [5.925, 1.408, 10.042], [6.109, 7.084, 10.043], [0.089, 5.678, 10.047], [3.935, 4.322, 12.094], [7.948, 4.322, 12.094], [6.09, 2.753, 12.095], [2.076, 2.753, 12.095], [4.067, 10.015, 12.1], [0.054, 10.015, 12.1], [1.949, 8.424, 12.1], [5.962, 8.423, 12.1], [3.109, 5.476, 14.306], [7.122, 5.476, 14.306], [6.92, 1.626, 14.308], [2.906, 1.626, 14.308], [4.969, 11.1, 14.311], [0.956, 11.1, 14.311], [5.063, 7.35, 14.312], [1.05, 7.35, 14.312], [0.996, 3.549, 14.432], [5.009, 3.549, 14.432], [7.022, 9.227, 14.443], [3.009, 9.228, 14.443], [1.066, 5.46, 16.35], [5.079, 5.46, 16.35], [4.955, 1.645, 16.351], [0.942, 1.645, 16.351], [1.004, 9.227, 16.372], [5.017, 9.227, 16.372], [7.022, 3.552, 16.399], [3.009, 3.552, 16.399], [3.043, 7.331, 16.43], [2.977, 11.122, 16.431], [6.99, 11.122, 16.431], [7.056, 7.331, 16.43], [5.027, 7.33, 18.536], [5.014, 3.55, 18.52], [5.0, 11.121, 18.535], [1.014, 7.33, 18.536], [1.0, 3.55, 18.52], [0.987, 11.121, 18.535], [7.021, 9.226, 18.549], [7.037, 5.438, 18.534], [7.006, 1.664, 18.534], [3.008, 9.226, 18.549], [3.023, 5.438, 18.534], [2.993, 1.664, 18.534], [3.001, 11.125, 20.654], [3.015, 7.329, 20.654], [3.008, 3.552, 20.653], [7.015, 11.125, 20.654], [7.028, 7.329, 20.654], [7.021, 3.552, 20.653], [5.014, 9.226, 20.654], [5.02, 5.437, 20.653], [5.008, 1.664, 20.653], [1.001, 9.226, 20.654], [1.006, 5.437, 20.653], [0.995, 1.664, 20.653], [3.004, 9.224, 22.757], [3.02, 5.436, 22.771], [2.989, 1.661, 22.771], [7.018, 9.224, 22.757], [7.033, 5.436, 22.771], [7.002, 1.661, 22.771], [4.998, 11.12, 22.77], [5.026, 7.33, 22.77], [5.013, 3.55, 22.786], [0.985, 11.12, 22.77], [1.013, 7.33, 22.77], [0.999, 3.55, 22.786]]}, "structure_relaxed_in_r2scan": {"lattice_angstrom": [[8.027, 0.0, 0.0], [0.0, 11.351, 0.0], [-0.007, -0.002, 41.349]], "species": ["Al", "Al", "Al", "Al", "Al", "Al", "Nb", "Nb", "Nb", "Nb", "Nb", "Nb", "Al", "Al", "Al", "Al", "Al", "Al", "Al", "Al", "Al", "Al", "Al", "Al", "Ge", "Ge", "Ge", "Ge", "Ge", "Ge", "Ge", "Ge", "Ge", "Ge", "Ge", "Ge", "Ge", "Ge", "Ge", "Ge", "Ge", "Ge", "Ge", "Ge", "Ge", "Ge", "Ge", "Ge", "Ge", "Ge", "Ge", "Ge", "Ge", "Ge", "Ge", "Ge", "Ge", "Ge", "Ge", "Ge", "Ge", "Ge", "Ge", "Ge", "Ge", "Ge", "Ge", "Ge", "Ge", "Ge", "Ge", "Ge", "Ge", "Ge", "Ge", "Ge", "Ge", "Ge", "Ge", "Ge", "Ge", "Ge", "Ge", "Ge", "Ge", "Ge", "Ge", "Ge", "Ge", "Ge", "Ge", "Ge", "Ge", "Ge", "Ge", "Ge", "Ge", "Ge", "Ge", "Ge", "Ge", "Ge", "Ge", "Ge", "Ge", "Ge", "Ge", "Ge", "Ge", "Ge", "Ge", "Ge", "Ge", "Ge", "Ge", "Ge", "Ge", "Ge", "Ge", "Ge", "Ge", "Ge", "Ge", "Ge", "Ge", "Ge", "Ge", "Ge", "Al", "Al", "Al", "Al", "Al", "Al", "Al", "Al", "Al", "Al", "Al", "Al", "Nb", "Nb", "Nb", "Nb", "Nb", "Nb", "Al", "Al", "Al", "Al", "Al", "Al", "Al", "Al", "Al", "Al", "Al", "Al", "Al", "Al", "Al", "Al", "Al", "Al", "Nb", "Nb", "Nb", "Nb", "Nb", "Nb", "Al", "Al", "Al", "Al", "Al", "Al", "Al", "Al", "Al", "Al", "Al", "Al", "Al", "Al", "Al", "Al", "Al", "Al"], "cartesian_positions_angstrom": [[7.069, 7.334, -16.433], [3.055, 7.334, -16.433], [6.99, 11.119, -16.434], [2.977, 11.119, -16.434], [3.016, 3.551, -16.367], [7.03, 3.551, -16.367], [1.009, 9.226, -16.408], [5.023, 9.226, -16.408], [0.937, 1.644, -16.396], [4.951, 1.644, -16.396], [1.081, 5.458, -16.396], [5.095, 5.458, -16.396], [3.016, 9.227, -14.44], [7.029, 9.227, -14.44], [1.01, 3.551, -14.44], [5.023, 3.551, -14.44], [5.084, 7.359, -14.309], [1.07, 7.359, -14.309], [4.962, 11.093, -14.308], [0.948, 11.093, -14.308], [2.877, 1.606, -14.308], [6.89, 1.606, -14.308], [7.167, 5.495, -14.309], [3.154, 5.495, -14.309], [5.96, 8.417, -12.089], [1.946, 8.417, -12.089], [4.082, 10.03, -12.089], [0.069, 10.03, -12.089], [2.1, 2.739, -12.101], [6.113, 2.739, -12.101], [7.944, 4.358, -12.102], [3.931, 4.358, -12.102], [2.124, 7.085, -10.028], [6.138, 7.085, -10.029], [0.119, 5.674, -10.029], [1.893, 1.422, -10.031], [4.133, 5.674, -10.029], [5.906, 1.422, -10.03], [7.914, 11.362, -10.03], [3.901, 11.362, -10.03], [2.015, 8.515, -8.031], [6.028, 8.515, -8.031], [2.002, 2.838, -8.026], [6.015, 2.838, -8.026], [8.034, 4.256, -8.025], [8.022, 9.932, -8.032], [4.009, 9.932, -8.031], [4.021, 4.256, -8.025], [6.02, 7.095, -6.02], [6.02, 1.419, -6.02], [2.007, 7.095, -6.02], [2.007, 1.419, -6.02], [0.0, 0.0, -6.02], [0.0, 5.676, -6.02], [4.013, 0.0, -6.02], [4.013, 5.676, -6.02], [0.0, 9.932, -4.013], [0.0, 4.257, -4.013], [4.013, 9.932, -4.013], [4.013, 4.257, -4.013], [2.007, 2.838, -4.013], [2.007, 8.514, -4.013], [6.02, 2.838, -4.013], [6.02, 8.514, -4.013], [2.007, 1.419, -2.007], [2.007, 7.095, -2.007], [6.02, 1.419, -2.007], [6.02, 7.095, -2.007], [4.013, 5.676, -2.007], [4.013, 0.0, -2.007], [0.0, 5.676, -2.007], [0.0, 0.0, -2.007], [4.013, 4.257, 0.0], [4.013, 9.932, 0.0], [0.0, 4.257, 0.0], [0.0, 9.932, 0.0], [6.02, 8.514, 0.0], [6.02, 2.838, 0.0], [2.007, 8.514, 0.0], [2.007, 2.838, 0.0], [6.02, 7.095, 2.007], [6.02, 1.419, 2.007], [2.007, 7.095, 2.007], [2.007, 1.419, 2.007], [0.0, 0.0, 2.007], [0.0, 5.676, 2.007], [4.013, 0.0, 2.007], [4.013, 5.676, 2.007], [0.0, 9.932, 4.013], [0.0, 4.257, 4.013], [4.013, 9.932, 4.013], [4.013, 4.257, 4.013], [2.007, 2.838, 4.013], [2.007, 8.514, 4.013], [6.02, 2.838, 4.013], [6.02, 8.514, 4.013], [2.007, 1.419, 6.02], [2.007, 7.095, 6.02], [6.02, 1.419, 6.02], [6.02, 7.095, 6.02], [4.013, 5.676, 6.02], [4.013, 0.0, 6.02], [0.0, 5.676, 6.02], [0.0, 0.0, 6.02], [4.008, 9.93, 8.028], [8.021, 9.93, 8.028], [8.033, 4.255, 8.023], [4.02, 4.255, 8.023], [2.001, 2.839, 8.023], [6.014, 2.839, 8.023], [6.027, 8.515, 8.029], [2.014, 8.515, 8.029], [7.91, 11.362, 10.023], [3.897, 11.362, 10.023], [1.889, 1.42, 10.024], [4.133, 5.674, 10.024], [2.124, 7.083, 10.024], [5.902, 1.421, 10.024], [6.138, 7.083, 10.024], [0.12, 5.674, 10.024], [3.926, 4.357, 12.092], [7.939, 4.357, 12.092], [6.109, 2.739, 12.092], [2.096, 2.739, 12.092], [4.077, 10.03, 12.08], [0.064, 10.029, 12.079], [1.942, 8.417, 12.08], [5.955, 8.417, 12.08], [3.147, 5.494, 14.295], [7.161, 5.494, 14.296], [6.883, 1.602, 14.297], [2.87, 1.602, 14.297], [4.956, 11.09, 14.297], [0.942, 11.09, 14.297], [5.076, 7.357, 14.296], [1.063, 7.357, 14.296], [1.003, 3.549, 14.426], [5.016, 3.549, 14.426], [7.022, 9.225, 14.428], [3.009, 9.225, 14.428], [1.076, 5.456, 16.381], [5.089, 5.456, 16.381], [4.942, 1.641, 16.381], [0.929, 1.641, 16.381], [1.002, 9.224, 16.395], [5.016, 9.224, 16.395], [7.022, 3.549, 16.352], [3.009, 3.549, 16.352], [3.049, 7.332, 16.42], [2.969, 11.116, 16.42], [6.983, 11.116, 16.42], [7.062, 7.332, 16.42], [5.032, 7.328, 18.525], [5.016, 3.549, 18.506], [4.999, 11.121, 18.525], [1.019, 7.328, 18.525], [1.003, 3.549, 18.506], [0.986, 11.121, 18.525], [7.022, 9.224, 18.551], [7.037, 5.427, 18.537], [7.008, 1.67, 18.537], [3.009, 9.224, 18.551], [3.024, 5.427, 18.537], [2.994, 1.67, 18.537], [3.0, 11.125, 20.666], [3.017, 7.324, 20.666], [3.009, 3.549, 20.666], [7.014, 11.125, 20.666], [7.031, 7.324, 20.666], [7.022, 3.549, 20.666], [5.016, 9.225, 20.666], [5.021, 5.434, 20.665], [5.01, 1.665, 20.665], [1.002, 9.225, 20.666], [1.008, 5.434, 20.665], [0.996, 1.665, 20.665], [3.009, 9.225, 22.781], [3.023, 5.427, 22.795], [2.995, 1.671, 22.795], [7.022, 9.225, 22.781], [7.036, 5.427, 22.795], [7.008, 1.671, 22.795], [4.999, 11.122, 22.807], [5.032, 7.328, 22.808], [5.015, 3.549, 22.825], [0.986, 11.122, 22.807], [1.018, 7.328, 22.808], [1.002, 3.549, 22.825]]}}, {"contact_face": "(001)", "contact_strains_percent": [4.7, -1.3], "area_angstrom2": 91.1, "formula": "Al64Ge106Nb18", "electron_barrier_eV": 0.64, "hole_barrier_eV": 0.02, "interface_energy_J_per_m2": 1.26, "k_mesh": [6, 2, 1], "largest_force_eV_per_angstrom": 0.107, "relaxation_settled": true, "thickest_mixed_layer_angstrom": 0.1, "contact_atoms": 82, "contact_atoms_over_3.6_angstrom_from_the_semiconductors": 52, "structure_from_the_learned_potential": {"lattice_angstrom": [[0.0, 5.676, 0.0], [-16.053, 0.0, 0.0], [3.094, 2.653, 41.418]], "species": ["Al", "Al", "Al", "Al", "Nb", "Al", "Nb", "Al", "Nb", "Nb", "Nb", "Nb", "Ge", "Al", "Al", "Al", "Al", "Al", "Al", "Al", "Al", "Al", "Al", "Al", "Ge", "Ge", "Ge", "Ge", "Ge", "Ge", "Ge", "Ge", "Ge", "Ge", "Ge", "Ge", "Ge", "Ge", "Ge", "Ge", "Ge", "Ge", "Ge", "Ge", "Ge", "Ge", "Ge", "Ge", "Ge", "Ge", "Ge", "Ge", "Ge", "Ge", "Ge", "Ge", "Ge", "Ge", "Ge", "Ge", "Ge", "Ge", "Ge", "Ge", "Ge", "Ge", "Ge", "Ge", "Ge", "Ge", "Ge", "Ge", "Ge", "Ge", "Ge", "Ge", "Ge", "Ge", "Ge", "Ge", "Ge", "Ge", "Ge", "Ge", "Ge", "Ge", "Ge", "Ge", "Ge", "Ge", "Ge", "Ge", "Ge", "Ge", "Ge", "Ge", "Ge", "Ge", "Ge", "Ge", "Ge", "Ge", "Ge", "Ge", "Ge", "Ge", "Ge", "Ge", "Ge", "Ge", "Ge", "Ge", "Ge", "Ge", "Ge", "Ge", "Ge", "Ge", "Ge", "Ge", "Ge", "Ge", "Ge", "Ge", "Ge", "Ge", "Ge", "Ge", "Al", "Al", "Al", "Al", "Al", "Al", "Al", "Al", "Al", "Al", "Al", "Ge", "Nb", "Nb", "Nb", "Nb", "Al", "Nb", "Al", "Nb", "Al", "Al", "Al", "Al", "Al", "Al", "Al", "Al", "Al", "Al", "Al", "Al", "Al", "Al", "Al", "Al", "Nb", "Nb", "Nb", "Nb", "Nb", "Nb", "Al", "Al", "Al", "Al", "Al", "Al", "Al", "Al", "Al", "Al", "Al", "Al", "Al", "Al", "Al", "Al", "Al", "Al"], "cartesian_positions_angstrom": [[-0.544, 0.776, -16.54], [-5.887, 0.842, -16.492], [-11.243, 0.777, -16.467], [-3.195, 3.692, -16.486], [-3.234, 0.889, -16.48], [-8.551, 3.642, -16.448], [-0.519, 3.593, -16.454], [-13.909, 3.617, -16.44], [-5.861, 3.665, -16.428], [-8.556, 0.798, -16.406], [-13.924, 0.767, -16.418], [-11.227, 3.613, -16.4], [-1.862, 5.065, -14.552], [-7.18, 5.102, -14.434], [-7.183, 2.222, -14.427], [-4.557, 2.283, -14.429], [-15.242, 2.217, -14.432], [-4.478, 5.159, -14.41], [-9.873, 4.997, -14.394], [-12.598, 2.198, -14.4], [-9.929, 2.094, -14.39], [-12.546, 5.106, -14.392], [-1.833, 2.062, -14.388], [-15.35, 5.118, -14.378], [-8.063, 4.367, -12.143], [-6.076, 2.739, -12.1], [-13.977, 2.702, -12.099], [-4.079, 4.283, -12.091], [-1.99, 2.905, -12.06], [-15.923, 4.279, -12.062], [-12.063, 4.335, -12.047], [-10.046, 2.865, -12.04], [-1.994, 1.414, -10.096], [-4.027, 5.686, -10.06], [-8.038, 5.698, -10.057], [-6.037, 1.407, -10.045], [-10.036, 1.436, -10.033], [-16.033, 5.668, -10.044], [-14.03, 1.383, -10.03], [-12.029, 5.683, -10.006], [-2.008, 2.814, -8.053], [-6.019, 2.844, -8.04], [-14.048, 2.838, -8.04], [-8.027, 4.27, -8.046], [-4.005, 4.264, -8.043], [-10.026, 2.84, -8.018], [-0.008, 4.256, -8.032], [-12.034, 4.25, -8.016], [-14.047, 1.419, -6.02], [-10.033, 1.419, -6.02], [-6.02, 1.419, -6.02], [-2.007, 1.419, -6.02], [-12.04, 0.0, -6.02], [-8.027, 0.0, -6.02], [-4.013, 0.0, -6.02], [0.0, 0.0, -6.02], [-12.04, 4.257, -4.013], [-8.027, 4.257, -4.013], [-4.013, 4.257, -4.013], [0.0, 4.257, -4.013], [-10.033, 2.838, -4.013], [-6.02, 2.838, -4.013], [-2.007, 2.838, -4.013], [-14.047, 2.838, -4.013], [-10.033, 1.419, -2.007], [-6.02, 1.419, -2.007], [-2.007, 1.419, -2.007], [-14.047, 1.419, -2.007], [-8.027, 0.0, -2.007], [-4.013, 0.0, -2.007], [0.0, 0.0, -2.007], [-12.04, 0.0, -2.007], [-8.027, 4.257, 0.0], [-4.013, 4.257, 0.0], [0.0, 4.257, 0.0], [-12.04, 4.257, 0.0], [-6.02, 2.838, 0.0], [-2.007, 2.838, 0.0], [-14.047, 2.838, 0.0], [-10.033, 2.838, 0.0], [-6.02, 1.419, 2.007], [-2.007, 1.419, 2.007], [-14.047, 1.419, 2.007], [-10.033, 1.419, 2.007], [-4.013, 0.0, 2.007], [0.0, 0.0, 2.007], [-12.04, 0.0, 2.007], [-8.027, 0.0, 2.007], [-4.013, 4.257, 4.013], [0.0, 4.257, 4.013], [-12.04, 4.257, 4.013], [-8.027, 4.257, 4.013], [-2.007, 2.838, 4.013], [-14.047, 2.838, 4.013], [-10.033, 2.838, 4.013], [-6.02, 2.838, 4.013], [-2.007, 1.419, 6.02], [-14.047, 1.419, 6.02], [-10.033, 1.419, 6.02], [-6.02, 1.419, 6.02], [0.0, 0.0, 6.02], [-12.04, 0.0, 6.02], [-8.027, 0.0, 6.02], [-4.013, 0.0, 6.02], [-12.048, 4.255, 8.017], [-10.04, 2.843, 8.017], [-6.013, 2.841, 8.03], [-8.027, 4.256, 8.039], [-0.002, 4.25, 8.04], [-2.017, 2.83, 8.044], [-14.047, 2.826, 8.044], [-4.013, 4.282, 8.052], [-10.045, 1.411, 10.007], [-8.045, 0.035, 10.027], [-12.037, 5.658, 10.032], [-6.043, 1.426, 10.04], [-16.038, 5.684, 10.045], [-14.037, 1.392, 10.053], [-1.991, 1.409, 10.062], [-4.026, 5.682, 10.095], [-12.032, 4.224, 12.036], [-10.014, 2.762, 12.045], [-4.037, 4.19, 12.054], [-6.157, 2.82, 12.052], [-8.1, 4.392, 12.096], [-1.948, 2.816, 12.093], [-15.993, 4.352, 12.102], [-14.009, 2.722, 12.134], [-6.693, 1.974, 14.369], [-4.163, 5.038, 14.385], [-12.174, 2.105, 14.381], [-9.501, 1.991, 14.386], [-12.117, 5.004, 14.386], [-9.45, 4.903, 14.404], [-1.509, 1.942, 14.406], [-6.805, 4.879, 14.429], [-1.44, 4.815, 14.43], [-14.867, 4.883, 14.422], [-14.869, 1.997, 14.431], [-4.127, 2.03, 14.556], [-10.818, 3.481, 16.397], [-13.491, 0.626, 16.402], [-8.123, 0.652, 16.416], [-0.131, 3.44, 16.429], [-8.14, 3.481, 16.436], [-5.473, 3.502, 16.453], [-13.499, 3.463, 16.44], [-2.76, 0.532, 16.478], [-2.8, 3.41, 16.487], [-10.808, 0.649, 16.461], [-0.11, 0.588, 16.487], [-5.454, 0.646, 16.539], [-6.802, 2.063, 18.6], [-4.125, 4.867, 18.617], [-12.148, 2.049, 18.574], [-9.474, 4.888, 18.581], [-1.452, 2.017, 18.6], [-14.824, 4.875, 18.582], [-6.805, 4.882, 18.608], [-4.123, 2.033, 18.622], [-12.148, 4.881, 18.575], [-9.472, 2.052, 18.582], [-1.449, 4.861, 18.61], [-14.824, 2.042, 18.582], [-10.808, 0.618, 20.698], [-8.142, 3.454, 20.718], [-0.106, 0.628, 20.698], [-13.484, 3.454, 20.689], [-5.466, 0.62, 20.728], [-2.791, 3.448, 20.72], [-8.141, 0.62, 20.711], [-5.47, 3.459, 20.732], [-13.485, 0.619, 20.684], [-10.814, 3.457, 20.705], [-2.789, 0.617, 20.724], [-0.112, 3.463, 20.692], [-9.48, 2.026, 22.833], [-6.803, 4.873, 22.839], [-14.827, 2.046, 22.795], [-12.146, 4.871, 22.806], [-4.126, 2.04, 22.833], [-1.448, 4.896, 22.808], [-9.477, 4.865, 22.834], [-6.802, 2.031, 22.84], [-14.826, 4.887, 22.799], [-12.149, 2.015, 22.816], [-4.127, 4.882, 22.833], [-1.445, 2.065, 22.816]]}, "structure_relaxed_in_r2scan": {"lattice_angstrom": [[0.0, 5.676, 0.0], [-16.053, 0.0, 0.0], [3.096, 2.654, 41.417]], "species": ["Al", "Al", "Al", "Al", "Nb", "Al", "Nb", "Al", "Nb", "Nb", "Nb", "Nb", "Ge", "Al", "Al", "Al", "Al", "Al", "Al", "Al", "Al", "Al", "Al", "Al", "Ge", "Ge", "Ge", "Ge", "Ge", "Ge", "Ge", "Ge", "Ge", "Ge", "Ge", "Ge", "Ge", "Ge", "Ge", "Ge", "Ge", "Ge", "Ge", "Ge", "Ge", "Ge", "Ge", "Ge", "Ge", "Ge", "Ge", "Ge", "Ge", "Ge", "Ge", "Ge", "Ge", "Ge", "Ge", "Ge", "Ge", "Ge", "Ge", "Ge", "Ge", "Ge", "Ge", "Ge", "Ge", "Ge", "Ge", "Ge", "Ge", "Ge", "Ge", "Ge", "Ge", "Ge", "Ge", "Ge", "Ge", "Ge", "Ge", "Ge", "Ge", "Ge", "Ge", "Ge", "Ge", "Ge", "Ge", "Ge", "Ge", "Ge", "Ge", "Ge", "Ge", "Ge", "Ge", "Ge", "Ge", "Ge", "Ge", "Ge", "Ge", "Ge", "Ge", "Ge", "Ge", "Ge", "Ge", "Ge", "Ge", "Ge", "Ge", "Ge", "Ge", "Ge", "Ge", "Ge", "Ge", "Ge", "Ge", "Ge", "Ge", "Ge", "Ge", "Ge", "Al", "Al", "Al", "Al", "Al", "Al", "Al", "Al", "Al", "Al", "Al", "Ge", "Nb", "Nb", "Nb", "Nb", "Al", "Nb", "Al", "Nb", "Al", "Al", "Al", "Al", "Al", "Al", "Al", "Al", "Al", "Al", "Al", "Al", "Al", "Al", "Al", "Al", "Nb", "Nb", "Nb", "Nb", "Nb", "Nb", "Al", "Al", "Al", "Al", "Al", "Al", "Al", "Al", "Al", "Al", "Al", "Al", "Al", "Al", "Al", "Al", "Al", "Al"], "cartesian_positions_angstrom": [[-0.555, 0.763, -16.486], [-5.9, 0.858, -16.447], [-11.249, 0.768, -16.454], [-3.195, 3.707, -16.435], [-3.245, 0.896, -16.46], [-8.555, 3.652, -16.4], [-0.515, 3.594, -16.446], [-13.913, 3.594, -16.371], [-5.872, 3.683, -16.419], [-8.573, 0.81, -16.428], [-13.93, 0.749, -16.423], [-11.229, 3.61, -16.406], [-1.872, 5.067, -14.479], [-7.192, 5.143, -14.398], [-7.198, 2.23, -14.397], [-4.578, 2.297, -14.398], [-15.253, 2.184, -14.389], [-4.523, 5.195, -14.367], [-9.879, 4.999, -14.413], [-12.608, 2.18, -14.373], [-9.946, 2.091, -14.382], [-12.546, 5.097, -14.379], [-1.838, 2.085, -14.368], [-15.343, 5.089, -14.367], [-8.013, 4.408, -12.096], [-6.061, 2.738, -12.092], [-13.981, 2.646, -12.066], [-4.072, 4.326, -12.059], [-1.991, 2.934, -12.039], [-15.899, 4.28, -12.049], [-12.079, 4.31, -12.041], [-10.004, 2.899, -12.038], [-1.991, 1.41, -10.094], [-4.038, 5.704, -10.027], [-8.02, 5.73, -10.021], [-6.026, 1.445, -10.007], [-10.04, 1.448, -10.04], [-16.032, 5.652, -10.024], [-14.025, 1.356, -9.99], [-12.022, 5.66, -10.001], [-2.006, 2.808, -8.052], [-6.017, 2.873, -8.018], [-14.042, 2.842, -8.031], [-8.035, 4.27, -8.036], [-3.997, 4.266, -8.032], [-10.027, 2.834, -8.016], [-0.01, 4.242, -8.021], [-12.023, 4.243, -8.008], [-14.047, 1.419, -6.02], [-10.033, 1.419, -6.02], [-6.02, 1.419, -6.02], [-2.007, 1.419, -6.02], [-12.04, 0.0, -6.02], [-8.027, 0.0, -6.02], [-4.013, 0.0, -6.02], [0.0, 0.0, -6.02], [-12.04, 4.257, -4.013], [-8.027, 4.257, -4.013], [-4.013, 4.257, -4.013], [0.0, 4.257, -4.013], [-10.033, 2.838, -4.013], [-6.02, 2.838, -4.013], [-2.007, 2.838, -4.013], [-14.047, 2.838, -4.013], [-10.033, 1.419, -2.007], [-6.02, 1.419, -2.007], [-2.007, 1.419, -2.007], [-14.047, 1.419, -2.007], [-8.027, 0.0, -2.007], [-4.013, 0.0, -2.007], [0.0, 0.0, -2.007], [-12.04, 0.0, -2.007], [-8.027, 4.257, 0.0], [-4.013, 4.257, 0.0], [0.0, 4.257, 0.0], [-12.04, 4.257, 0.0], [-6.02, 2.838, 0.0], [-2.007, 2.838, 0.0], [-14.047, 2.838, 0.0], [-10.033, 2.838, 0.0], [-6.02, 1.419, 2.007], [-2.007, 1.419, 2.007], [-14.047, 1.419, 2.007], [-10.033, 1.419, 2.007], [-4.013, 0.0, 2.007], [0.0, 0.0, 2.007], [-12.04, 0.0, 2.007], [-8.027, 0.0, 2.007], [-4.013, 4.257, 4.013], [0.0, 4.257, 4.013], [-12.04, 4.257, 4.013], [-8.027, 4.257, 4.013], [-2.007, 2.838, 4.013], [-14.047, 2.838, 4.013], [-10.033, 2.838, 4.013], [-6.02, 2.838, 4.013], [-2.007, 1.419, 6.02], [-14.047, 1.419, 6.02], [-10.033, 1.419, 6.02], [-6.02, 1.419, 6.02], [0.0, 0.0, 6.02], [-12.04, 0.0, 6.02], [-8.027, 0.0, 6.02], [-4.013, 0.0, 6.02], [-12.046, 4.262, 8.016], [-10.049, 2.853, 8.008], [-6.009, 2.854, 8.02], [-8.03, 4.253, 8.031], [-0.002, 4.222, 8.017], [-2.023, 2.831, 8.03], [-14.037, 2.826, 8.034], [-4.014, 4.288, 8.052], [-10.049, 1.437, 10.0], [-8.047, 0.066, 9.989], [-12.031, 5.651, 10.038], [-6.04, 1.446, 10.023], [-16.046, 5.654, 10.004], [-14.052, 1.368, 10.019], [-1.98, 1.394, 10.024], [-4.027, 5.688, 10.092], [-12.068, 4.2, 12.036], [-9.992, 2.789, 12.04], [-4.024, 4.165, 12.036], [-6.169, 2.823, 12.046], [-8.089, 4.453, 12.065], [-1.944, 2.772, 12.055], [-16.01, 4.364, 12.09], [-14.06, 2.696, 12.091], [-6.714, 2.013, 14.366], [-4.168, 5.019, 14.364], [-12.176, 2.107, 14.41], [-9.511, 2.007, 14.378], [-12.111, 5.014, 14.379], [-9.45, 4.925, 14.372], [-1.481, 1.909, 14.364], [-6.805, 4.918, 14.387], [-1.426, 4.807, 14.394], [-14.859, 4.872, 14.394], [-14.865, 1.959, 14.395], [-4.132, 2.036, 14.476], [-10.829, 3.494, 16.404], [-13.484, 0.618, 16.426], [-8.128, 0.68, 16.422], [-0.132, 3.421, 16.418], [-8.145, 3.51, 16.369], [-5.49, 3.509, 16.444], [-13.503, 3.452, 16.398], [-2.76, 0.531, 16.457], [-2.81, 3.396, 16.432], [-10.808, 0.662, 16.451], [-0.105, 0.57, 16.444], [-5.45, 0.664, 16.485], [-6.808, 2.068, 18.578], [-4.129, 4.864, 18.59], [-12.156, 2.047, 18.572], [-9.476, 4.899, 18.571], [-1.456, 2.014, 18.582], [-14.83, 4.874, 18.572], [-6.81, 4.892, 18.582], [-4.129, 2.027, 18.59], [-12.154, 4.883, 18.569], [-9.475, 2.066, 18.572], [-1.455, 4.856, 18.586], [-14.83, 2.04, 18.572], [-10.813, 0.623, 20.7], [-8.15, 3.459, 20.716], [-0.113, 0.633, 20.702], [-13.495, 3.459, 20.698], [-5.467, 0.623, 20.719], [-2.796, 3.449, 20.713], [-8.141, 0.621, 20.711], [-5.473, 3.462, 20.713], [-13.489, 0.62, 20.703], [-10.822, 3.461, 20.705], [-2.79, 0.614, 20.717], [-0.119, 3.468, 20.698], [-9.487, 2.016, 22.845], [-6.808, 4.875, 22.846], [-14.833, 2.055, 22.825], [-12.153, 4.865, 22.834], [-4.132, 2.042, 22.843], [-1.454, 4.902, 22.829], [-9.486, 4.859, 22.845], [-6.806, 2.035, 22.844], [-14.833, 4.894, 22.825], [-12.154, 2.014, 22.838], [-4.132, 4.884, 22.843], [-1.453, 2.068, 22.833]]}}], "notes_on_the_results": {"notes": ["at hole barriers under 0.02 eV the Fermi level is inside r²SCAN's own valence band, whose holes may hold the barrier up", "the search could add or remove atoms at the chemical potentials given, as if from a reservoir, and the interface energy includes what that gained; had the two crystals been their only source, with pure elements left over, the same cells would give 1.65 J/m², or less if those elements reacted in turn"]}, "run_times": ["structure search with the learned potential PET-MAD, 5 runs (95 to 188 atoms): 380 to 1,194 s each on 16 vCPUs (AMD EPYC, Intel Xeon).", "r²SCAN relaxation in our DFT code, 2 runs (188 atoms): 236 to 375 s each on 16 vCPUs (AMD EPYC).", "r²SCAN single point in our DFT code (188 atoms): 344 s on 60 vCPUs (Intel Xeon).", "r²SCAN single point in our DFT code (188 atoms): 196 s on 60 vCPUs (Intel Xeon)."]}